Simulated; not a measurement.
{"what": "The passage of one Cd atom through monolayer 1H-WSe₂ with a vacancy of one W and three of its Se neighbours (cut from the upper face).", "series": ["Metals through monolayer 1H-WSe₂ with a vacancy of one W and three of its Se neighbours (cut from the upper face) (the metal changes)", "Cd through openings in monolayer 1H-WSe₂ (the opening changes)"], "method": "Plane-wave PAW DFT in our DFT code, with a smooth cutoff about 450 eV, Gaussian smearing of 0.01 eV, a dipole correction and a search for lower electronic states at each minimum and top. Structures, and every value that names no other method, are from r²SCAN+rVV10 on Γ alone, at its own lattice constant. The values of HSE06+rVV10, rev-vdW-DF2, RPBE are single points at those structures, and not their own minima or saddles. HSE06's rVV10 has our DFT code's own fitted damping. RPBE has no dispersion. Each value under energies includes the change that r²SCAN+rVV10 gave on a Γ-centred 3×3 k-mesh. The periodic cell is neutral, with one guest, and the sheet free-standing, with no substrate, metal film or field. Energies are static, with no zero-point or thermal terms, and with collinear spin and no spin–orbit coupling.", "search": "The learned potential PET-MAD-S 1.6 proposed the structures: it dropped the atom on up to ten spots of each face (or of one, where they're alike) and put it at 16 random places in the sheet, all within 2.5 Å of the defect's middle, and relaxed 11 ways through, of which 1 had its minima relaxed in DFT. The minima and tops given here were then relaxed in r²SCAN+rVV10, with every atom free and the cell fixed, the tops by a climbing elastic band. The atom was also dropped into the widest channel in r²SCAN+rVV10 itself. The path is the lowest over all those hops, which may be joined through copies by symmetry. Hops that looked far lower than the highest weren't climbed. No path was tried on which the atom stays behind in place of one of the sheet's, so a lower route may exist.", "lab_check": "The barriers are unchecked, as we found no measured one for a metal's passage through a known opening. Against related measurements, mostly on supported sheets or bulk crystals, r²SCAN+rVV10 missed two of our marks. Taking a top under the free atom's energy plus 0.3 eV as passable, it gave 4 of 5 reported outcomes (3 of them inferred with DFT's help), but not the only one that was blocked, Au at bilayer silica. For K on graphene it gave a binding 46% (0.46 eV) stronger, and a height just over 7% lower, than those on graphite, against marks of 25% and 7%. It met our marks on 6 bond lengths in graphene's holes (1.2% off on average; 4 are EXAFS fits of N-doped carbon powders) and on adatoms' sites and magnetism (5 of 6 right, but not Co's site).", "known_errors": "The search can miss a lower path or minimum. A second one, with other random starts and twice the effort, moved 5 of 58 random cases' barriers by over 0.1 eV: one down by 0.4 eV (53%), and four up by 8 to 14%. Another learned potential led DFT to a barrier over 0.1 eV lower in 2 of 27 (by 4 to 5%), and to such a deeper minimum in 1 of 28 (by 7% of its binding). Cells about twice as large moved 10 barriers by 0.05 eV on average (1.5% of their mean, but 45% of the smallest), and their binding energies by up to 7%, though the cases that depend most on the k-mesh weren't among them. In 4 cases VASP, on the same structures, differed by up to 0.02 eV in the barrier (at most 8%) and up to 0.13 eV in the binding energy (29% of that one).", "definitions": "A minimum counts if the guest has pulled none of the sheet's atoms from its place and lies within 3.3 Å of the defect's axis, or else only where no other was found. A landing is the lowest such one that an atom dropped from that side relaxed into, which can lie within the sheet, or at which the proposed paths stopped at over 2.2 Å from the middle on that side, if the way from there has the same top. A barrier is the path's top over that landing, so it leaves out the energy to get away again afterwards. The binding energy is the free atom's and the empty sheet's, less that of the deepest minimum that counts, which needn't lie on the path. A height is over the sheet's middle plane, as that lies about the atom. The solid metal is hcp Cd.", "empty_sheet": {"cell": "W26Se51", "unstrained_lattice_constant_A": 3.299, "faces_are_alike": false, "widest_straight_channel_radius_to_the_nuclei_A": 1.76, "cell_moment_muB": {"r²SCAN+rVV10": 0.0, "HSE06+rVV10": 0.0, "rev-vdW-DF2": 0.0, "RPBE": 0.0}, "highest_filled_and_lowest_empty_level_from_the_upper_vacuum_eV": {"r²SCAN+rVV10": [-5.17, -4.31], "HSE06+rVV10": [-5.39, -4.2]}, "about": "This is the lowest form that was found from starts near the plain cut. One whose atoms have hopped to other sites could be lower.", "largest_move_as_the_opening_relaxed_A": 2.64, "rebuilt": "Its lowest form that was found, which is used here, has moved one Se from a height of -1.7 to 0.9 Å."}, "free_atom_moment_muB": {"r²SCAN+rVV10": 0.0, "HSE06+rVV10": 0.0, "rev-vdW-DF2": 0.0, "RPBE": 0.0}, "outcome": "In r²SCAN+rVV10 the opening holds the atom 1.0 eV more tightly than the perfect sheet does, so getting away costs more than passing.", "energies": {"barrier_from_above_eV": {"r²SCAN+rVV10": 0.43, "HSE06+rVV10": 0.41, "rev-vdW-DF2": 0.47, "RPBE": 0.45}, "barrier_from_below_eV": {"r²SCAN+rVV10": 0.29, "HSE06+rVV10": 0.2, "rev-vdW-DF2": 0.29, "RPBE": 0.27}, "binding_energy_eV": {"r²SCAN+rVV10": 1.23, "HSE06+rVV10": 1.35, "rev-vdW-DF2": 0.82, "RPBE": 0.2}, "top_over_the_free_atom_eV": {"r²SCAN+rVV10": -0.8, "HSE06+rVV10": -0.93, "rev-vdW-DF2": -0.35, "RPBE": 0.25}, "deepest_minimum_over_the_solid_metal_eV": {"r²SCAN+rVV10": 0.1}, "top_over_the_solid_metal_eV": {"r²SCAN+rVV10": 0.53}, "deepest_minimum_over_an_adatom_on_the_perfect_sheet_eV": {"r²SCAN+rVV10": -1.01, "HSE06+rVV10": -1.1, "rev-vdW-DF2": -0.66, "RPBE": -0.35}, "top_over_an_adatom_on_the_perfect_sheet_eV": {"r²SCAN+rVV10": -0.58, "HSE06+rVV10": -0.69, "rev-vdW-DF2": -0.19, "RPBE": 0.11}}, "agreement": {"barrier_from_above": "The 4 functionals span 0.06 eV (14% of r²SCAN+rVV10's value), and agree on the sign.", "binding_energy": "The 4 functionals span 1.15 eV (93% of r²SCAN+rVV10's value), and agree on the sign.", "top_over_the_free_atom": "The 4 functionals span 1.18 eV (148% of r²SCAN+rVV10's value), and differ in sign."}, "rates": {"about": "log₁₀ of the passages a second of an atom at the upper landing, by Arrhenius's law with an assumed, and not calculated, attempt frequency of 10¹³ per second. It leaves out getting away on the far side, and the atom's leaving by easier ways.", "at_100_C": {"r²SCAN+rVV10": 7.2, "HSE06+rVV10": 7.5, "rev-vdW-DF2": 6.7, "RPBE": 6.9, "spread_in_decades": 0.8}, "at_400_C": {"r²SCAN+rVV10": 9.8, "HSE06+rVV10": 9.9, "rev-vdW-DF2": 9.5, "RPBE": 9.6, "spread_in_decades": 0.4}}, "landing_from_above": {"height_A": 0.88, "nearest_neighbours_A": {"Se": [2.59], "W": [2.88, 2.88]}, "guest_hirshfeld_moment_muB": 0.0, "guest_bader_charge_e": 0.41, "largest_move_of_a_sheet_atom_A": 0.78, "cell_moment_muB": {"r²SCAN+rVV10": 0.0, "HSE06+rVV10": 0.0, "rev-vdW-DF2": 0.0, "RPBE": 0.0}, "highest_filled_and_lowest_empty_level_from_the_upper_vacuum_eV": {"r²SCAN+rVV10": [-5.16, -4.53], "HSE06+rVV10": [-5.4, -4.42]}}, "landing_from_below": {"height_A": -1.93, "nearest_neighbours_A": {"Se": [2.68, 2.68], "W": [2.83, 2.83]}, "guest_hirshfeld_moment_muB": 0.0, "guest_bader_charge_e": 0.43, "largest_move_of_a_sheet_atom_A": 0.49, "cell_moment_muB": {"r²SCAN+rVV10": 0.0, "HSE06+rVV10": 0.0, "rev-vdW-DF2": 0.0, "RPBE": 0.0}, "highest_filled_and_lowest_empty_level_from_the_upper_vacuum_eV": {"r²SCAN+rVV10": [-5.06, -4.58], "HSE06+rVV10": [-5.26, -4.49]}}, "top_of_the_path": {"height_A": -0.38, "nearest_neighbours_A": {"Se": [2.53, 2.57, 2.57], "W": [3.03, 3.03]}, "guest_hirshfeld_moment_muB": 0.0, "guest_bader_charge_e": 0.5, "largest_move_of_a_sheet_atom_A": 0.97, "cell_moment_muB": {"r²SCAN+rVV10": 0.0, "HSE06+rVV10": 0.0, "rev-vdW-DF2": 0.0, "RPBE": 0.0}, "highest_filled_and_lowest_empty_level_from_the_upper_vacuum_eV": {"r²SCAN+rVV10": [-5.14, -4.74], "HSE06+rVV10": [-5.38, -4.6]}, "energy_of_bending_the_sheet_alone_eV": 1.34}, "path": {"about": "From above to below, in r²SCAN+rVV10, without the finer mesh. Energies count from the landing from above, and the images' include the smearing's entropy.", "steps": [{"minimum_eV": 0.0, "height_A": 0.88, "nearest_neighbours_A": {"Se": [2.59], "W": [2.88, 2.88]}}, {"hop": "climbed", "top_eV": 0.46, "images_height_A": [0.88, 0.53, 0.01, -0.38, -1.29, -1.93], "images_eV": [0.0, 0.05, 0.31, 0.46, 0.31, 0.17], "images_cell_moment_muB": [0, 0, 0, 0, 0, 0]}, {"minimum_eV": 0.17, "height_A": -1.93, "nearest_neighbours_A": {"Se": [2.68, 2.68], "W": [2.83, 2.83]}}], "crosses_this_far_from_the_axis_A": 0.1}, "structures": {"about": "Cartesian positions in Å, from r²SCAN+rVV10, of the guest and of 24 of the sheet's atoms about its way.", "cell": [[14.846, 8.572, 0.0], [-14.846, 8.572, 0.0], [0.0, 0.0, 17.0]], "empty": ["W 3.30 0.01 -0.01", "Se 4.90 -0.91 1.67", "Se 4.91 -0.97 -1.68", "Se -3.05 1.76 1.53", "Se -3.29 1.90 -1.81", "Se 1.18 -0.68 0.91", "W -1.62 2.91 -0.21", "Se 0.07 1.68 -1.38", "Se -1.61 4.69 1.58", "W 1.68 2.93 -0.11", "Se 3.20 1.92 1.63", "Se 3.30 1.84 -1.72", "Se 1.62 4.75 1.62", "Se 1.69 4.78 -1.76", "W -1.69 -2.92 -0.11", "Se -0.06 -3.73 1.63", "Se 0.05 -3.77 -1.72", "W 1.64 -2.86 -0.01", "Se 3.24 -3.79 1.67", "Se 3.29 -3.77 -1.68", "Se -3.30 -3.78 1.62", "Se -4.87 -0.95 1.58", "W -3.34 -0.05 -0.21", "Se -1.42 -0.90 -1.38"], "landing_from_above": ["Cd -0.63 0.37 0.91", "W 3.33 -0.11 0.05", "Se 4.97 -0.94 1.70", "Se 4.90 -1.00 -1.69", "Se -3.22 1.86 1.58", "Se -3.30 1.90 -1.75", "Se 1.54 -0.89 1.57", "W -1.61 2.86 -0.13", "Se 0.06 1.73 -1.64", "Se -1.61 4.70 1.59", "W 1.55 2.90 -0.14", "Se 3.15 1.90 1.58", "Se 3.25 1.76 -1.67", "Se 1.58 4.72 1.60", "Se 1.67 4.77 -1.76", "W -1.73 -2.79 -0.14", "Se -0.07 -3.68 1.58", "Se 0.10 -3.70 -1.67", "W 1.76 -2.83 0.05", "Se 3.30 -3.83 1.70", "Se 3.31 -3.75 -1.69", "Se -3.29 -3.73 1.61", "Se -4.87 -0.96 1.60", "W -3.28 -0.04 -0.13", "Se -1.47 -0.92 -1.64"], "landing_from_below": ["Cd 1.08 -0.62 -1.69", "W 3.29 -0.03 -0.01", "Se 4.90 -0.92 1.68", "Se 4.93 -0.98 -1.68", "Se -3.07 1.77 1.53", "Se -3.33 1.92 -1.82", "Se 1.34 -0.77 1.37", "W -1.63 2.86 -0.22", "Se 0.05 1.86 -1.70", "Se -1.59 4.66 1.56", "W 1.63 2.91 -0.17", "Se 3.16 1.91 1.60", "Se 3.31 1.83 -1.72", "Se 1.60 4.71 1.59", "Se 1.70 4.81 -1.77", "W -1.70 -2.87 -0.17", "Se -0.08 -3.69 1.60", "Se 0.07 -3.78 -1.73", "W 1.67 -2.83 -0.01", "Se 3.24 -3.78 1.68", "Se 3.32 -3.78 -1.68", "Se -3.28 -3.75 1.59", "Se -4.83 -0.95 1.56", "W -3.29 -0.02 -0.22", "Se -1.58 -0.97 -1.69"], "top_of_the_path": ["Cd 0.29 -0.17 -0.29", "W 3.30 -0.11 0.09", "Se 4.95 -0.93 1.75", "Se 4.89 -1.00 -1.63", "Se -3.05 1.76 1.49", "Se -3.31 1.91 -1.83", "Se 1.55 -0.90 1.78", "W -1.59 2.89 -0.24", "Se 0.05 1.90 -1.80", "Se -1.59 4.67 1.54", "W 1.59 2.93 -0.19", "Se 3.14 1.93 1.59", "Se 3.28 1.75 -1.67", "Se 1.58 4.72 1.57", "Se 1.69 4.81 -1.79", "W -1.74 -2.84 -0.19", "Se -0.10 -3.69 1.59", "Se 0.12 -3.72 -1.67", "W 1.74 -2.80 0.09", "Se 3.28 -3.82 1.75", "Se 3.31 -3.73 -1.63", "Se -3.30 -3.73 1.57", "Se -4.84 -0.96 1.54", "W -3.30 -0.07 -0.24", "Se -1.62 -0.99 -1.80"]}, "run_times": ["relaxation with r²SCAN+rVV10 in our DFT code (3 atoms): 8 s on 8 vCPUs (AMD EPYC).", "starting structures, relaxed by the learned potential PET-MAD-S 1.6 (77 atoms): 71 s on 4 vCPUs (AMD EPYC).", "r²SCAN+rVV10 relaxations in our DFT code, with searches for lower electronic states, 31 runs (77 to 78 atoms): 154 to 1,030 s each on 16 vCPUs (AMD EPYC, AMD EPYC 9755, Intel Xeon).", "a search for resting places and paths, by the learned potential PET-MAD-S 1.6 (78 atoms): 460 s on 8 vCPUs (AMD EPYC).", "r²SCAN+rVV10 climbing elastic band in our DFT code, with a search for lower electronic states at its top (78 atoms): 467 s on 16 vCPUs (AMD EPYC).", "single points in our DFT code, with searches for lower electronic states, by r²SCAN+rVV10, rev-vdW-DF2, RPBE, 5 runs (1 to 78 atoms): 18 to 2,440 s each on 16 vCPUs (AMD EPYC, Intel Xeon).", "HSE06+rVV10 single point in our DFT code, started from r²SCAN+rVV10's, with searches for lower electronic states, 3 runs (78 atoms): 83 to 155 s each on one H100.", "single points in our DFT code, with searches for lower electronic states, by r²SCAN+rVV10 (77 atoms): 724 s on 16 vCPUs (AMD EPYC).", "HSE06+rVV10 single point in our DFT code, started from r²SCAN+rVV10's, with searches for lower electronic states, 2 runs (1 to 77 atoms): 13 to 62 s each on one H200.", "r²SCAN+rVV10 relaxation of the solid metal in our DFT code (2 atoms): 8 s on 8 vCPUs (AMD EPYC)."]}